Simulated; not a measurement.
{"formula": "LiYBe2H8", "space_group": "P-3m1", "property": "spin–orbit splittings at the band edges", "method": {"name": "r²SCAN with spin–orbit coupling", "program": "dft", "known_error": "In our tests on 11 semiconductors with no atom heavier than tellurium, r²SCAN's split-off energies were typically 5% under the measured ones (in Carrier and Wei, arXiv:cond-mat/0403409), while its gaps are usually too narrow, and its spin splittings have had only one test against measurement (Sakano et al., arXiv:1205.3005)."}, "notes": ["The bands, and so the gap, were made self-consistent with spin–orbit coupling, with no atom moved.", "The crystal has an inversion, which with time reversal keeps every level twofold, so no band's spins are split.", "Coordinates of k are in the reciprocal axes of the conventional cell.", "The remaining notes are on the crystal's structure and ground state.", "The gap in r²SCAN is typically 20 to 30% too narrow, by our tests."], "values": {"r²SCAN_gap_without_the_coupling_eV": 3.64, "r²SCAN_gap_with_the_coupling_eV": 3.62, "valence_top_at": "near k = (0.17, 0.17, 0.5)", "conduction_bottom_at": "A", "valence_spin_splitting_meV": 0, "valence_spin_splitting_coefficient_α_eV_Å": 0, "conduction_spin_splitting_meV": 0, "conduction_spin_splitting_coefficient_α_eV_Å": 0}, "structure": {"cell": {"a": 4.521, "c": 6.379}, "sites": [["Li", "1a", 0, 0, 0], ["Y", "1b", 0, 0, 0.5], ["Be", "2d", "1/3", "2/3", 0.2781], ["H", "2d", "1/3", "2/3", 0.5082], ["H", "6i", 0.1617, 0.8383, 0.2192]], "relaxed_in": "r²SCAN", "starting_structure": "a calculated one from the Alexandria database"}, "ground_state": {"method": "r²SCAN", "program": "dft", "energy_above_hull_meV_per_atom": 28, "magnetic_order": "none"}, "notes_on_the_results": {"notes": ["Without the coupling, neither edge is a threefold level that lies clear of the other bands, so no split-off energy is given.", "The remaining notes are on the crystal's structure and ground state.", "The crystal's relaxation began in space group P-3 with 12 atoms in the primitive cell, and ended within 0.03 Å of the higher symmetry of space group P-3m1."]}, "run_times": {"this_property": ["r²SCAN+SOC single point with band energies (12 atoms, 81 k-points, with a search for the band edges over many further k-points): 3 s on 16 vCPUs (AMD EPYC)."]}}